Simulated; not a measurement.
{"formula": "RbLaGe(CN2)4", "space_group": "I-4", "property": "refractive index and optical absorption", "method": {"name": "r²SCAN by independent particles, moved to HSE06's gap, without excitons, local fields, phonons or spin–orbit coupling", "program": "dft", "known_error": "In our tests on 54 crystals with direct gaps over 1.2 eV, it missed the refractive index measured below the gap by 3% on average, while Abbe numbers were about a quarter too high, and absorption near the edge was often only half the measured."}, "notes": ["Local fields, which are strong in a molecule or a molecular ion, would lower the index most along its bonds, and can halve the birefringence. r²SCAN misplaces the f levels of La, so the transitions from or to them are unreliable.", "The remaining notes are on the crystal's structure and ground state.", "The gap in r²SCAN is typically 20 to 30% too narrow, by our tests."], "structure": {"cell": {"a": 8.522, "c": 6.993}, "sites": [["Rb", "2a", 0, 0, 0], ["La", "2c", 0, 0.5, 0.25], ["Ge", "2d", 0, 0.5, 0.75], ["C", "8g", 0.1936, 0.2743, 0.6251], ["N", "8g", 0.0947, 0.6326, 0.9198], ["N", "8g", 0.1531, 0.7452, 0.3386]], "relaxed_in": "r²SCAN", "starting_structure": "a calculated one from the Open Quantum Materials Database"}, "values": {"refractive_index_at_long_wavelengths": 1.79, "electronic_permittivity": 3.21, "refractive_index_at_589_nm": 1.83, "refractive_index_at_589_nm_by_polarisation": {"across c": 1.91, "along c": 1.66}, "birefringence_at_long_wavelengths": 0.229, "birefringence_at_589_nm": 0.251, "abbe_number": 31, "onset_of_direct_absorption_at_1_per_μm_eV": 5.47, "onset_above_band_gap_eV": 0.44, "onset_of_direct_absorption_at_10_per_μm_eV": 5.62, "direct_absorption_at_589_nm_per_μm": 0, "efficiency_of_an_ideal_solar_cell_0.5_μm_thick_by_direct_absorption_percent": 0.0}, "ground_state": {"method": "r²SCAN", "program": "dft", "energy_above_hull_meV_per_atom": 32, "magnetic_order": "none"}, "notes_on_the_results": {"notes": ["Every transition is moved up by 1.00 eV, which makes the least direct gap 5.31 eV, as in HSE06. The band gap in HSE06 is 5.04 eV, and without phonons nothing is absorbed between the two.", "The transition across r²SCAN's least direct gap, at Γ, is forbidden or nearly so: its Kane energy 2|p|²/m is under 0.01 eV. The first transition at that point whose mean Kane energy is 1 eV or more lies 0.79 eV higher.", "Some polarisation reaches 1 per μm at 5.46 eV, and at 5.59 eV all of them do, a spread of 0.13 eV. By axis, it is first reached at 5.46 eV across c and 5.59 eV along c.", "Up to 12 eV, the mean ε₂, smoothed by 0.1 eV, has peaks of 4.5 at 6.6 eV, 4.0 at 7.5 eV and 4.3 at 8.1 eV.", "The onsets share the error of HSE06's gap. In our tests on crystals other than halides to which it gave 4 to 6 eV, HSE06 missed 14 measured band gaps by 0.4 eV on average, nearly always too narrow, and 28 edges of absorption by as much, either way."]}, "run_times": {"this_property": ["HSE06 single point with band energies (15 atoms, 3×3×3 k-mesh, bands at 5 k-points): 11 s on 16 vCPUs (AMD EPYC).", "r²SCAN single point with independent-particle optics (15 atoms, 4×4×4 k-mesh, 109 bands, k·p interpolation between the k-points): 46 s on 4 vCPUs (Intel Xeon).", "r²SCAN single point with independent-particle optics (15 atoms, 4×4×4 k-mesh, 1 k-point for the optics, 41 empty bands): 14 s on 4 vCPUs (AMD EPYC).", "Together these used 6.9 vCPU-minutes."]}}